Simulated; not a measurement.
{"series": "Permittivity and gap: perovskite AZrO₃ with 2 Nd for A and 1 A vacancy in 8 formula units, in the lowest arrangement found, stress-free", "what_changes": "A", "about": "These values are gathered from the members' own records, and the series may have further members that aren't given here. A pair of members is compared in the methods that have both. The methods disagree on it if two put it in opposite orders, each by more than any stated margin, and it's otherwise too close to tell if one is within that margin. Signs are counted likewise. A percentage is null where the mean size is within the margin. Agreement between methods doesn't show that they're right.", "quantities": [{"quantity": "1000 over the mean static permittivity", "methods_and_checks": ["DFT in VASP at 0 K, in small ordered cells, from structures that the learned potential PET-MAD proposed. Each functional has its own relaxations. A ferroelectric cell's permittivity is that of one frozen domain. So a dopant or strain that makes it more polar can lower it here, and yet raise it at room temperature, by bringing the Curie point nearer. No such permittivity has a check against measurements. Of the checks against measurements that bear on such cells, r²SCAN+rVV10 passed 2 and missed 1, as the members' records say. It missed the check of changes with doping and alloying. A doped cell is one arrangement in one shape of cell, either of which can decide the sign of a change."], "members": [{"member": "Ba", "note": "As the cell repeats, its added Nd atoms form endless rows of sites under 4 Å apart. By formal charges, its ions' shifts give a polarisation in µC/cm² of 14.5 in r²SCAN+rVV10, 16.4 in PBEsol and 16.3 in the LDA. Its own record lists a doubt.", "r²SCAN+rVV10": 28.0, "PBEsol": 27.3, "LDA": 29.1}, {"member": "Sr", "note": "As the cell repeats, its added Nd atoms form endless rows of sites under 4 Å apart. By formal charges, its ions' shifts give a polarisation in µC/cm² of 9.9 in r²SCAN+rVV10, 10.7 in PBEsol and 10.7 in the LDA. Its own record lists a doubt.", "r²SCAN+rVV10": 34.4, "PBEsol": 32.4, "LDA": 36.0}], "agreement": {"margin": 0.5, "all methods": {"on_each_member's_sign": {"agree": 2, "disagree": 0}, "on_each_pair's_order": {"agree": 1, "disagree": 0}}, "PBEsol against r²SCAN+rVV10": {"on_each_member's_sign": {"agree": 2, "disagree": 0}, "on_each_pair's_order": {"agree": 1, "disagree": 0}, "mean_difference": -1.35, "mean_absolute_difference_as_percent_of_the_mean_size": 4.3, "mean_absolute_difference_in_changes_between_members_as_percent_of_their_mean_size": 20.3}, "LDA against r²SCAN+rVV10": {"on_each_member's_sign": {"agree": 2, "disagree": 0}, "on_each_pair's_order": {"agree": 1, "disagree": 0}, "mean_difference": 1.35, "mean_absolute_difference_as_percent_of_the_mean_size": 4.3, "mean_absolute_difference_in_changes_between_members_as_percent_of_their_mean_size": 7.8}}}, {"quantity": "the permittivity between fields of ±1 MV/cm along the most polarisable axis", "methods_and_checks": ["DFT in VASP at 0 K, in small ordered cells, from structures that the learned potential PET-MAD proposed. Each functional has its own relaxations. For such cells it has no check against measurements. A doped cell is one arrangement in one shape of cell, either of which can decide the sign of a change."], "members": [{"member": "Ba", "note": "As the cell repeats, its added Nd atoms form endless rows of sites under 4 Å apart. Its own record lists a doubt.", "r²SCAN+rVV10": 41.5, "PBEsol": 42.3, "LDA": 40.4}, {"member": "Sr", "note": "As the cell repeats, its added Nd atoms form endless rows of sites under 4 Å apart. Its own record lists a doubt.", "r²SCAN+rVV10": 31.6, "PBEsol": 33.6, "LDA": 30.0}], "agreement": {"margin": 1.2, "all methods": {"on_each_member's_sign": {"agree": 2, "disagree": 0}, "on_each_pair's_order": {"agree": 1, "disagree": 0}}, "PBEsol against r²SCAN+rVV10": {"on_each_member's_sign": {"agree": 2, "disagree": 0}, "on_each_pair's_order": {"agree": 1, "disagree": 0}, "mean_difference": 1.4, "mean_absolute_difference_as_percent_of_the_mean_size": 3.8, "mean_absolute_difference_in_changes_between_members_as_percent_of_their_mean_size": 12.1}, "LDA against r²SCAN+rVV10": {"on_each_member's_sign": {"agree": 2, "disagree": 0}, "on_each_pair's_order": {"agree": 1, "disagree": 0}, "mean_difference": -1.35, "mean_absolute_difference_as_percent_of_the_mean_size": 3.7, "mean_absolute_difference_in_changes_between_members_as_percent_of_their_mean_size": 5.1}}}, {"quantity": "the gap, in eV", "methods_and_checks": ["DFT in VASP at 0 K, in small ordered cells, from structures that the learned potential PET-MAD proposed. Each functional has its own relaxations, but for the hybrids and any G₀W₀, which are on the r²SCAN+rVV10 structures. Of the checks against measurements that bear on such cells, HSE06 passed 1 and missed none, as the members' records say. A doped cell is one arrangement in one shape of cell, either of which can decide the sign of a change."], "members": [{"member": "Ba", "note": "As the cell repeats, its added Nd atoms form endless rows of sites under 4 Å apart. Its own record lists a doubt.", "r²SCAN+rVV10": 4.04, "PBEsol": 3.53, "LDA": 3.54, "HSE06": 5.06, "dielectric-dependent hybrid": 5.4}, {"member": "Sr", "note": "As the cell repeats, its added Nd atoms form endless rows of sites under 4 Å apart. Its own record lists a doubt.", "r²SCAN+rVV10": 4.34, "PBEsol": 3.79, "LDA": 3.81, "HSE06": 5.42, "dielectric-dependent hybrid": 5.82}], "agreement": {"margin": 0.02, "all methods": {"on_each_member's_sign": {"agree": 2, "disagree": 0}, "on_each_pair's_order": {"agree": 1, "disagree": 0}}, "PBEsol against r²SCAN+rVV10": {"on_each_member's_sign": {"agree": 2, "disagree": 0}, "on_each_pair's_order": {"agree": 1, "disagree": 0}, "mean_difference": -0.53, "mean_absolute_difference_as_percent_of_the_mean_size": 12.6, "mean_absolute_difference_in_changes_between_members_as_percent_of_their_mean_size": 13.3}, "LDA against r²SCAN+rVV10": {"on_each_member's_sign": {"agree": 2, "disagree": 0}, "on_each_pair's_order": {"agree": 1, "disagree": 0}, "mean_difference": -0.515, "mean_absolute_difference_as_percent_of_the_mean_size": 12.3, "mean_absolute_difference_in_changes_between_members_as_percent_of_their_mean_size": 10.0}, "HSE06 against r²SCAN+rVV10": {"on_each_member's_sign": {"agree": 2, "disagree": 0}, "on_each_pair's_order": {"agree": 1, "disagree": 0}, "mean_difference": 1.05, "mean_absolute_difference_as_percent_of_the_mean_size": 25.1, "mean_absolute_difference_in_changes_between_members_as_percent_of_their_mean_size": 20.0}, "dielectric-dependent hybrid against r²SCAN+rVV10": {"on_each_member's_sign": {"agree": 2, "disagree": 0}, "on_each_pair's_order": {"agree": 1, "disagree": 0}, "mean_difference": 1.42, "mean_absolute_difference_as_percent_of_the_mean_size": 33.9, "mean_absolute_difference_in_changes_between_members_as_percent_of_their_mean_size": 40.0}}}]}